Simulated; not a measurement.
{"formula": "Sr2UPuO6", "space_group": "P2_1/c", "property": "effective masses", "method": {"name": "r²SCAN+U without spin–orbit coupling or phonons, as the bare bands' conductivity masses, averaged over each edge's carriers at 300 K", "program": "The DFT code and BoltzTraP2 26.3.1"}, "notes": ["A carrier's mass is the harmonic mean over directions.", "The distance to the next band is the least at one k-point, among the states within 0.1 eV of the edge.", "A density-of-states mass is that of one band with both spins which would hold as many carriers.", "The moments are held in their order, which a real crystal may have lost at 300 K. Another order, even of nearly the same energy, can halve or double a heavy mass.", "Values are capped at 50 mₑ. A heavier mass is only rough, and the interpolation's noise can make it far too light.", "These masses can depend strongly on the U, and with the same U two codes differed by a quarter in one of our tests. Real carriers in such a crystal may hop as small polarons, which are left out.", "In reality an actinide's 5f bands are much changed by spin–orbit coupling and by correlation, which are left out, so the figures for any edge that is made of them are only a rough guide.", "Coordinates of k are in the reciprocal axes of the conventional cell.", "The remaining notes are on the crystal's structure and ground state.", "A partly filled 5f shell has several states in r²SCAN, and a calculation can end in one that is up to 0.1 eV per atom above the lowest, with another gap and another ranking of the magnetic orders.", "The ground state's moments on uranium and plutonium are the spins alone, without the orbital moments that spin–orbit coupling brings. The real moments on uranium and plutonium, and their order, may be quite different, or they may vanish.", "r²SCAN puts the filled 5f levels of plutonium too high and the empty ones too low, so the real gap may be much wider than r²SCAN's, as it was by 1.5 to 2 eV in our tests of three dioxides.", "The ground state's two gaps alone don't show whether spin–orbit coupling has inverted the bands.", "With spin–orbit coupling a gap in r²SCAN+U is usually too narrow, unless the bands are inverted, so it needn't be nearer the real one than the gap without.", "r²SCAN+U can choose the wrong magnetic order, or give one to a crystal that really has none."], "caution": "Some of these results are doubtful; see the notes after them.", "values": {"electron_mass_mₑ": 3.0, "electron_masses_by_direction_mₑ": {"at 3° from c": 2.4, "at 3° from the normal to the bc plane": 3.1, "along b": 4.1}, "electron_density_of_states_mass_mₑ": 1.9, "effective_density_of_conduction_states_at_300_K_per_cm3": 6.6e+19, "conduction_bottom_at": "Γ", "distance_to_the_next_conduction_band_of_its_spin_eV": 0.04, "distance_to_the_conduction_bottom_of_the_other_spin_eV": 0.57, "hole_mass_mₑ": 26, "hole_masses_by_direction_mₑ": {"at 2° from c": 14, "along b": 41, "at 2° from the normal to the bc plane": "over 50"}, "hole_density_of_states_mass_mₑ": 8.0, "effective_density_of_valence_states_at_300_K_per_cm3": 5.7e+20, "valence_top_at": "zone-boundary point k = (0.5, 0, 0)", "distance_to_the_next_valence_band_of_its_spin_eV": 0.0, "distance_to_the_valence_top_of_the_other_spin_eV": "over 3"}, "structure": {"cell": {"a": 5.991, "b": 6.183, "c": 10.456, "beta": 124.68}, "sites": [["Sr", "4e", 0.268, 0.0472, 0.7537], ["U", "2a", 0, 0, 0], ["Pu", "2d", 0.5, 0, 0.5], ["O", "4e", 0.1286, 0.0505, 0.2381], ["O", "4e", 0.2595, 0.7146, 0.0661], ["O", "4e", 0.3419, 0.1921, 0.0511]], "relaxed_in": "r²SCAN+U (U = 1 eV on uranium)", "starting_structure": "a calculated one from the Alexandria database"}, "ground_state": {"method": "r²SCAN+U", "program": "dft", "energy_above_hull_meV_per_atom": 0, "magnetic_order": "ferromagnetic"}, "notes_on_the_results": {"notes": ["Holes, whose edge lies at the zone-boundary point k = (0.5, 0, 0): 13.8 mₑ at 2° from c, 40.7 along b and 56 at 2° from the normal to the bc plane, with a harmonic mean of 26.1. Their density-of-states mass, that of one band with both spins which would hold as many carriers as all their valleys do, is 7.98 mₑ. At the edge's own wavevector, the next band of its spin lies 0.08 eV lower. Among the states within 0.1 eV of the edge, that vertical distance falls to zero. The other spin's edge lies about 3.09 eV lower.", "HSE06 puts the conduction bottom at zone-boundary point k = (0, 0.5, 0.5), so the electrons' masses may differ from these.", "The gap of these bands, 0.70 eV, is well under HSE06's, 2.44, so their edges may be other states than the real ones, or have other shapes."], "on_the_method": {"known_error": "We have no test on magnets or on bands as narrow as its electrons' and holes', whose masses depend strongly on the functional and the U, and whose real carriers often hop as small polarons."}}, "run_times": {"this_property": ["r²SCAN+U single point with band energies, 5 runs (20 atoms, 192 k-points, spin-polarised): from 2.7 min (bands at 15 k-points) to 6.4 min (bands at 320 k-points) on 16 vCPUs (Intel Xeon), summing to 21 min.", "BoltzTraP2, band interpolation and Boltzmann transport (20 atoms, 12 bands, 322 irreducible k-points): 5 s on 4 vCPUs (AMD EPYC).", "Together these used 5.6 vCPU-hours."]}}